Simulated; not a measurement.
{"formula": "UO2(O2)·4H2O", "space_group": "C2/c", "property": "lattice thermal conductivity", "of": {"temperature_K": 300}, "method": {"name": "the phonons' Boltzmann equation with three-phonon, four-phonon and isotope scattering, and wave-like tunnelling between branches, on forces from r²SCAN+rVV10", "program": "The DFT code, phono3py 4.13 and FourPhonon 1.3, with our own scripts for the force constants", "known_error": "In our tests near 300 K, some in PBEsol, crystals that were too anharmonic for this method or had imaginary modes came out at 0.3 to 4 times the measured value."}, "notes": ["Wavevectors q are in the reciprocal axes of the conventional cell.", "The vibrations are calculated without spin–orbit coupling, which can shift them with such heavy atoms.", "The remaining notes are on the crystal's structure and ground state.", "Where empty 5f levels set the gap, that in r²SCAN+rVV10 can be far narrower than a hybrid functional's, and we haven't tested it against measurement.", "With spin–orbit coupling a gap in r²SCAN+rVV10 is usually too narrow, so it needn't be nearer the real one than the gap without."], "caution": "Some of these results are doubtful; see the notes after them.", "values": {"conductivity_W_per_m_K": null}, "structure": {"cell": {"a": 13.683, "b": 6.575, "c": 8.521, "beta": 123.87}, "sites": [["U", "4a", 0, 0, 0], ["O", "8f", 0.0167, 0.2564, 0.086], ["O", "8f", 0.0634, 0.1186, 0.8063], ["O", "8f", 0.1589, 0.4884, 0.955], ["O", "8f", 0.2084, 0.0621, 0.674], ["H", "8f", 0.0971, 0.4161, 0.4305], ["H", "8f", 0.1187, 0.3596, 0.8945], ["H", "8f", 0.2406, 0.4548, 0.3739], ["H", "8f", 0.2408, 0.4566, 0.1871]], "relaxed_in": "r²SCAN+rVV10", "starting_structure": "a calculated one from the Materials Project"}, "ground_state": {"method": "r²SCAN+rVV10", "program": "dft", "energy_above_hull_meV_per_atom": 18, "magnetic_order": "none"}, "notes_on_the_results": {"notes": ["The conductivity isn't settled, since the calculation gives its phonons a mean width of 13.0% of their frequencies, which is too wide for the method, whose limit is 8%. That width may be the method's error, since the crystal has stiff bonds, with phonons up to 3554 cm⁻¹, and where such bonds swing, as in a molecular ion, this method can overstate four-phonon scattering. Without four-phonon scattering, whose calculated rates are unsure once they are so high, the mean width would be 3.8%. The fitted force constants give no imaginary phonon.", "Much of the heat would pass by tunnelling between modes, which this method overestimates in a crystal of weakly bound layers, chains or molecules. The solution itself came to 1.66 W/(m K), as a mean over directions. That and the figures below may be far off, and count as no values. In our tests, crystals that were too anharmonic mostly came out at 0.4 to 0.9 times their measured conductivities, but CuI at 4 times. The force constants were fitted to the forces in 70 randomly displaced supercells, with Born charges found by perturbation theory with r²SCAN.", "By direction, the solution came to 1.76 W/(m K) along a, 1.19 along b and 2.45 along c, and its principal values are 1.19, 1.35 and 2.45. The lowest lies along b. The lowest isn't settled, since much of it is tunnelling between modes, which this method overestimates across weakly bound layers or chains. The middle principal value, 1.35, may be too high, since 53% of it is tunnelling between modes, which this method overestimates across weakly bound chains or molecules.", "The heat capacity is 2.33 MJ/(m³ K). In displacements as large as classical thermal motion's, the cubic forces are 21% of the harmonic ones. The strongest bonds set that figure, which says little of a loosely held atom. Over all the modes, most of which carry little heat, the phonons' widths are on average 13.0% of their frequencies, and would be 3.8% without four-phonon scattering. Four-phonon collisions make 35% of the scattering of those that carry the heat.", "Half of the heat is carried by phonons below 37 cm⁻¹, and nine tenths below 158, in a spectrum that reaches 3554 and whose widest gap runs from 1701 to 3137. Half is carried by free paths of over 11 nm, in modes that hold 0.87% of the heat capacity. Half is carried by phonons that are faster than 1.9 km/s, and half by those that live longer than 4.9 ps. These medians follow whichever modes still carry the heat, so more scattering can raise them.", "By frequency, in steps of 50 cm⁻¹ from zero, the shares of the heat are 71, 14, 4, 2, 2 and 2%, with 5% above 300. By branch, counted from the lowest at each wavevector, the first 6 carry 21, 37, 17, 4, 5 and 0%, and the other 96 together 16%.", "These are the 8 modes with the largest shares of the heat on this mesh of 150 wavevectors, each with its number of equivalent wavevectors, its frequency, speed and lifetime, and their joint share: branch 2 at q = (1/3, 0, 0), ×2, 22 cm⁻¹, 2.5 km/s, 32 ps, 6.2%; branch 2 at q = (1/3, 0, −1/5), ×2, 21 cm⁻¹, 2.4 km/s, 31 ps, 5.3%; branch 2 at q = (0, 0, 1/5), ×2, 19 cm⁻¹, 2.1 km/s, 35 ps, 4.9%; branch 1 at q = (0, 1/5, 1/5), ×4, 22 cm⁻¹, 1.9 km/s, 14 ps, 2.9%; branch 2 at q = (1/3, 1/5, −1/5), ×4, 26 cm⁻¹, 2.0 km/s, 11 ps, 2.6%; branch 3 at q = (0, 1/5, 0), ×2, 27 cm⁻¹, 2.4 km/s, 11 ps, 2.5%; branch 3 at q = (1/3, 0, 0), ×2, 28 cm⁻¹, 2.9 km/s, 8.9 ps, 2.4%; branch 3 at q = (1/3, 1/5, −1/5), ×4, 46 cm⁻¹, 3.4 km/s, 3.3 ps, 2.3%. The modes nearest Γ also stand for the longer waves that the mesh misses, so their shares, and those of the lowest frequencies, depend on the mesh. The four-phonon rates are sampled at random, so the lifetime and share of a mode that is scattered mostly that way can be far off.", "It would be 40% higher without four-phonon scattering, the same with one isotope of each element, and the same by relaxation times. Tunnelling between modes gives 43% of it, or 0.72 W/(m K), which is left out of the shares of the heat above. Our own correction for the longest sound waves, which phono3py's mesh samples poorly, gives 11% of the conductivity. In grains of 100 nm, whose walls scatter every phonon, it is 1.50 W/(m K), or 90% as much. That includes 0.72 W/(m K) of tunnelling, which was calculated again with the walls' scattering added to the modes' widths. Of the heat in those grains, tunnelling aside, half is carried below 40 cm⁻¹ and nine tenths below 206, and the lowest three branches carry 69%. Tunnelling isn't calculated again for the mean values without four-phonon scattering and with one isotope of each element, but is held at 0.72 W/(m K).", "By the fitted force constants, the lowest optical mode at Γ is 60 cm⁻¹, with 74% of its kinetic energy on U and 24% on O; and the lowest mode of the waves that double the cell, at q = (1/2, 1/2, 0), is 26 cm⁻¹, with 66% of its kinetic energy on U and 32% on O. Under 40 cm⁻¹ the fit can be off by tens of cm⁻¹, and can hide a weak instability. A mode can be low because its atoms are heavy, so these shares needn't show which atom is held most loosely.", "At 300 K its phonons are strongly damped. Heat then also shifts their frequencies, which is left out, and can change the value by a third or more. The widths and the four-phonon share may be too high, and the conductivity too low, since the crystal has stiff bonds, with phonons up to 3554 cm⁻¹, and where such bonds swing, as in a molecular ion, this method can overstate four-phonon scattering. Hydrogen's zero-point motion is large, and its effect on the force constants is left out. In our test, r²SCAN gave LiH 1.5 times its measured conductivity, and NaH 3 times a pressed pellet's.", "A separate calculation of its harmonic spectrum, by frozen waves, found no imaginary mode at its own wavevectors."]}, "run_times": {"this_property": ["Drawing of randomly displaced supercells: 5 s on 4 vCPUs (AMD EPYC).", "r²SCAN+rVV10 single point, 74 runs: from 5 s (102 atoms, 4 k-points) to 42 s (170 atoms, 4 k-points) on 16 vCPUs, summing to 19 min.", "r²SCAN DFPT permittivity and Born charges with their ground state (34 atoms, 48 k-points, 4×4×4 k-mesh for the field's response in a reduced basis): 2.8 min on 16 vCPUs (AMD EPYC).", "phono3py and FourPhonon, phonon Boltzmann transport with three-phonon scattering and randomly sampled four-phonon processes, after a fit of force constants to given forces (34 atoms, 150 three-phonon q-points): 10 min on 16 vCPUs (AMD EPYC).", "Together these used 8.7 vCPU-hours."]}}